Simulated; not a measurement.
{"formula": "CsVO(SO4)2", "space_group": "P2_1/c", "property": "elastic stiffness", "method": {"name": "r²SCAN, from the stresses under strains of about 1% with the atoms relaxed, at 0 K", "program": "dft", "known_error": "In our tests of r²SCAN on semiconductors and insulators without moments, the bulk modulus was typically 6% from the measured one (167 crystals), and the shear modulus 4%, mostly too high (57)."}, "notes": ["The constants are the independent ones, in Voigt's notation, with x along a and y in the plane of a and b.", "The first three moduli are a polycrystal's, as Hill's means of Reuss's and Voigt's bounds, and they give the sound speeds and the Debye temperature. The hydrostatic bulk modulus is a single crystal's, in the limit of zero pressure. The minimum conductivity is Cahill's estimate of what vibrations alone would carry in the same solid fully disordered, at high temperature, and isn't the crystal's.", "An elastically stable crystal can still have unstable vibrations.", "The remaining notes are on the crystal's structure and ground state.", "In our tests on thirteen oxides of pentavalent V, the gap in r²SCAN was from 13% narrower than the measured one to 30% wider, and more often wider."], "structure": {"cell": {"a": 9.919, "b": 8.922, "c": 10.234, "beta": 115.14}, "sites": [["Cs", "4e", 0.0364, 0.1809, 0.1909], ["V", "4e", 0.491, 0.1576, 0.7903], ["S", "4e", 0.2568, 0.5949, 0.1049], ["S", "4e", 0.3169, 0.1219, 0.0223], ["O", "4e", 0.1578, 0.0978, 0.9517], ["O", "4e", 0.1636, 0.6937, 0.1423], ["O", "4e", 0.1844, 0.5184, 0.9688], ["O", "4e", 0.3271, 0.0185, 0.727], ["O", "4e", 0.3521, 0.1933, 0.1675], ["O", "4e", 0.3754, 0.2132, 0.9406], ["O", "4e", 0.3889, 0.6821, 0.1029], ["O", "4e", 0.3948, 0.5278, 0.5524], ["O", "4e", 0.437, 0.6139, 0.8122]], "relaxed_in": "r²SCAN", "starting_structure": "a calculated one from the Materials Cloud three-dimensional crystals database, as copied in the data set Massive Atomic Diversity"}, "values": {"bulk_modulus_GPa": 24.5, "shear_modulus_GPa": 13.5, "young_modulus_GPa": 34.3, "poisson_ratio": 0.27, "elastically_stable": true, "elastic_constants_GPa": {"C11": 35.8, "C12": 9.8, "C13": 16.7, "C22": 46.3, "C23": 20.8, "C33": 49.5, "C44": 25.6, "C55": 12.2, "C66": 7.7, "C15": -1.7, "C25": 1.0, "C35": 0.1, "C46": 2.0}, "density_g_per_cm3": 3.18, "hydrostatic_bulk_modulus_GPa": 23.8, "bulk_modulus_bounds_GPa": [23.8, 25.1], "shear_modulus_bounds_GPa": [12.3, 14.7], "universal_anisotropy_index": 1.0, "bulk_over_shear_modulus": 1.81, "young_moduli_along_x_y_z_GPa": [29.7, 37.2, 35.7], "linear_compressibilities_along_x_y_z_per_TPa": [20.8, 13.9, 7.36], "longitudinal_sound_speed_km_per_s": 3.66, "transverse_sound_speed_km_per_s": 2.06, "mean_sound_speed_km_per_s": 2.3, "debye_temperature_K": 273, "minimum_lattice_thermal_conductivity_W_per_m_K": 0.69}, "ground_state": {"method": "r²SCAN", "program": "dft", "energy_above_hull_meV_per_atom": 0, "magnetic_order": "none"}, "run_times": {"this_property": ["r²SCAN relaxation in a fixed cell for the elastic constants, 9 runs (52 atoms, 24 k-points): from 36 s (7 steps) to 1.7 min (8 steps) on 16 vCPUs, summing to 7.6 min."]}}